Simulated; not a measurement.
{"formula": "Sr3MoO6", "space_group": "P2_1/c", "property": "point defect", "of": {"defect": "interstitial Sr"}, "method": {"name": "r²SCAN supercell at one k-point, searched from several starting structures in PBEsol, corrected for its size, and set against HSE06's band edges", "program": "VASP 6.6.1, with our DFT code for the band edges and the permittivity, and pydefect 0.10.1 for the correction", "known_error": "This sort of defect wasn't checked systematically, but donors' levels deeper than 0.1 eV were 0.4 eV from measured ones on average, and anion vacancies' 0.6 eV; formation energies were 0.5 eV off for Schottky and Frenkel pairs, nearly all in halides, and a like calculation of neutral oxygen vacancies was 0.8 eV off."}, "notes": ["Charges from +2 to 0 were calculated, in a supercell of 80 atoms whose images lie 11.6 Å apart. There, at one mean-value k-point, away from Γ, VASP relaxed four defect structures with PBEsol, and then, with r²SCAN, the best at each charge that the defect held. A relaxation stops, often at its first step in the second functional, once it is predicted to gain under 4 meV more in the first or 8 meV in the second, and that gain is counted. One that runs out of steps may have up to 50 meV left. The size correction (after Kumagai and Oba) uses a static permittivity of 21 to 29 by axis.", "Only its likeliest places were calculated, so a lower one may have been missed.", "The remaining notes are on the crystal's structure and ground state.", "The gap in r²SCAN is typically 20 to 30% too narrow, by our tests."], "caution": "Some of these results are doubtful; see the notes after them.", "structure": {"cell": {"a": 5.809, "b": 6.07, "c": 10.154, "beta": 124.84}, "sites": [["Sr", "2a", 0, 0, 0], ["Sr", "4e", 0.2598, 0.0532, 0.7453], ["Mo", "2d", 0.5, 0, 0.5], ["O", "4e", 0.1805, 0.0465, 0.2828], ["O", "4e", 0.2752, 0.6727, 0.0449], ["O", "4e", 0.3989, 0.2369, 0.0646]], "relaxed_in": "r²SCAN", "starting_structure": "a calculated one from the Alexandria database"}, "values": {"stable_charges": null, "transition_levels": null, "formation_energy_with_fermi_level_at_valence_band_top_eV": null, "formation_energy_with_fermi_level_in_mid_gap_eV": null}, "ground_state": {"method": "r²SCAN", "program": "our DFT code", "energy_above_hull_meV_per_atom": 13, "magnetic_order": "none"}, "notes_on_the_results": {"notes": ["The band edges are HSE06's, by our DFT code, 3.7 eV apart. Aligned by the mean electrostatic potential, HSE06's valence-band top lies 0.73 eV below r²SCAN's, and its conduction-band bottom 0.26 eV above r²SCAN's, whose gap is 2.70 eV with the supercell's settings. Unless it is said below, a deep level stays put while those edges move, so its depth changes by that edge's shift.", "The defect's levels aren't settled, since at a charge of +2 and 0 the whole cell rearranged. Started from the same rearrangement, the perfect supercell gains nothing that matters in PBEsol, so the rearrangement is the defect's own, and reaches too far for this cell.", "These further numbers aren't settled. A state at a charge of +2 isn't counted, since the whole cell rearranged. r²SCAN has only that state, and so no level. The formation energy in mid-gap is then −0.21 eV, under the conditions of growth that favour the defect most.", "The remaining notes are on the crystal's structure and ground state.", "The crystal lies 13 meV per atom above another structure of this formula, one built by analogy with a form of Sr₃WO₆, in space group P1."]}, "run_times": {"this_property": ["Our DFT code, r²SCAN single point (20 atoms, 36 k-points): 10 s on 4 vCPUs (AMD EPYC).", "Our DFT code, HSE06 single point with band energies (20 atoms, 36 k-points, bands at 5 k-points): 2.2 min on 16 vCPUs (AMD EPYC).", "Our DFT code, r²SCAN single point with band energies (20 atoms, 64 k-points, bands at 4 k-points): 16 s on 4 vCPUs (AMD EPYC).", "Our DFT code, r²SCAN DFPT Γ-point phonons, permittivity and Born charges with their ground state (20 atoms, 60 k-points, further k-points of its own for the field's response): 72 s on 16 vCPUs (AMD EPYC).", "pydefect, finite-size charge corrections, 3 runs: 2 to 3 s each on 4 vCPUs (AMD EPYC), summing to 7 s.", "Its runs, timed or not, include those on the perfect crystal, and any on an element, but not those behind its hull of competing phases."]}}